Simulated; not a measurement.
{"formula": "MgHfZr2N", "space_group": "P4/mmm", "property": "relaxed structure and formation energy", "method": {"name": "r²SCAN", "program": "dft", "known_error": "On compounds other than oxides and halides in our tests, it missed measured formation enthalpies by 0.06 eV per atom and volumes by 1.6% on average. Its competing phases and elements may have used any of our builds. Put on one zero, their energies agreed within 0.13 meV per atom in nine of ten, but about one magnetic run in fifty ended in another state."}, "notes": ["A learned potential took the relaxation's first steps, and DFT finished it. No distortion of lower symmetry was looked for, except any that an order of spins or orbitals brings, so the crystal may be unstable against one.", "The values with spin–orbit coupling rest on a further run, with no atom moved. All the others leave it out.", "The hull is built from a list of measured and predicted phases of these elements, in the same method. Most of those were relaxed by a learned potential and then loosely by DFT, which in a few left the potential's cell as it was.", "In our tests the cohesive energies of 22 transition metals missed by 0.4 eV per atom on average, and a compound carries its elements' errors in proportion.", "The states at the Fermi level are averaged over about 0.1 eV.", "The formation energy is relative to hcp Mg, hcp Hf, ω-Zr (lower in r²SCAN than its usual form) and N₂ molecules.", "Our list of phases has no other structure of this formula, so none was compared."], "structure": {"cell": {"a": 4.551, "c": 4.397}, "sites": [["Mg", "1a", 0, 0, 0], ["Hf", "1c", 0.5, 0.5, 0], ["Zr", "2e", 0, 0.5, 0.5], ["N", "1d", 0.5, 0.5, 0.5]], "relaxed_in": "r²SCAN", "before_relaxation": {"source": "a calculated one from the Alexandria database", "space_group": "P4/mmm", "cell": {"a": 4.571, "c": 4.411}, "sites": [["Mg", "1a", 0, 0, 0], ["Hf", "1c", 0.5, 0.5, 0], ["Zr", "2e", 0, 0.5, 0.5], ["N", "1d", 0.5, 0.5, 0.5]]}}, "values": {"formation_energy_eV_per_atom": -0.774, "energy_above_hull_meV_per_atom": 65, "cohesive_energy_eV_per_atom": 5.62, "band_gap_eV": 0.0, "states_at_fermi_level_per_eV_per_atom": 0.54, "unenhanced_sommerfeld_coefficient_mJ_per_K2_per_mol_of_atoms": 1.28, "density_g_per_cm3": 7.28, "volume_Å3_per_atom": 18.21, "magnetic_order": "none", "formation_energy_with_spin_orbit_eV_per_atom": -0.774, "band_gap_with_spin_orbit_eV": 0.0, "states_at_fermi_level_with_spin_orbit_per_eV_per_atom": 0.55, "dimensions_of_bonding": 3, "is_polar": false, "nearest_neighbours_Å": {"Hf–N": 2.2, "Zr–N": 2.28, "Mg–Zr": 3.16}, "neighbours": {"Mg": "8 Zr at 3.16 Å and 4 Hf at 3.22 Å [cuboctahedron]", "Hf": "2 N at 2.20 Å (180° apart), 8 Zr at 3.16 Å and 4 Mg at 3.22 Å", "Zr": "2 N at 2.28 Å (180° apart), 4 Mg at 3.16 Å, 4 Hf at 3.16 Å and 4 Zr at 3.22 Å", "N": "2 Hf at 2.20 Å and 4 Zr at 2.28 Å [NHf₂Zr₄ octahedron]"}, "lowest_mixture_of_other_formulas": [{"formula": "Zr2N", "space_group": "P4_2/mnm", "share_of_atoms": 0.4, "formation_energy_eV_per_atom": -1.38, "structure_is_from": "the Materials Project"}, {"formula": "Hf3N", "space_group": "P6_322", "share_of_atoms": 0.267, "formation_energy_eV_per_atom": -1.051, "structure_is_from": "Alexandria"}, {"formula": "MgZr", "space_group": "P4/nmm", "share_of_atoms": 0.267, "formation_energy_eV_per_atom": -0.023, "structure_is_from": "OQMD"}, {"formula": "Mg", "share_of_atoms": 0.067}], "energy_above_that_mixture_meV_per_atom": 65}, "notes_on_the_results": {"notes": ["No lower state came from starting with parallel or opposed spins."]}, "run_times": {"relaxation_and_ground_state": ["The learned potential PET-MAD, first guess at the structure, which DFT may not use (5 atoms): 17 s on 4 vCPUs (AMD EPYC).", "r²SCAN single point, 13 runs: from 5 s (5 atoms, 392 k-points, light settings) to 22 s (10 atoms, 180 k-points, spin-polarised, light settings) on 4 vCPUs (AMD EPYC), summing to 2.4 min.", "r²SCAN relaxation (5 atoms, 384 k-points, 5 steps): 15 s on 4 vCPUs (AMD EPYC).", "r²SCAN single point with band energies (5 atoms, 490 k-points, bands at 229 k-points): 11 s on 4 vCPUs (AMD EPYC).", "r²SCAN single point with density of states (5 atoms, 250 k-points, 2,000-point k-mesh for the density of states): 13 s on 4 vCPUs (AMD EPYC).", "r²SCAN+SOC single point with density of states (5 atoms, 250 k-points, 2,000-point k-mesh for the density of states): 13 s on 16 vCPUs (AMD EPYC).", "Together these used 17 vCPU-minutes."]}}